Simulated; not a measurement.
{"formula": "C3H5NO2SZn", "space_group": "P2_12_12_1", "property": "piezoelectric response", "method": {"name": "r²SCAN+rVV10, from the Berry phases and stresses of strained cells, the Born charges and the vibrations at Γ, at 0 K, with the response to a field in r²SCAN", "program": "dft", "known_error": "In our tests of r²SCAN on three crystals like wurtzite, d₃₃ was 2 to 20% from the measured one, and a soft crystal's coefficients, or those whose electrons' and atoms' parts largely cancel, can be much further off."}, "notes": ["The H nuclei's zero-point motion is left out, and can change the response greatly where a hydrogen bond is short or a group of atoms turns easily.", "The coefficients are the independent ones of one domain, in Voigt's notation, with x along a and y in the plane of a and b. e is for a held strain, and d for a free crystal. Both change sign in the inverted crystal.", "The remaining notes are on the crystal's structure and ground state.", "The gap in r²SCAN+rVV10 is typically 20 to 30% too narrow, by our tests."], "caution": "Some of these results are doubtful; see the notes after them.", "structure": {"cell": {"a": 5.931, "b": 8.739, "c": 9.35}, "sites": [["N", "4a", 0.1788, 0.2069, 0.24], ["H", "4a", 0.0204, 0.2256, 0.2774], ["H", "4a", 0.1342, 0.3672, 0.7242], ["H", "4a", 0.1936, 0.1933, 0.6341], ["H", "4a", 0.162, 0.8231, 0.9396], ["H", "4a", 0.1891, 0.0916, 0.2251], ["Zn", "4a", 0.2295, 0.3221, 0.0505], ["C", "4a", 0.0815, 0.2487, 0.7105], ["C", "4a", 0.1582, 0.7439, 0.8486], ["C", "4a", 0.2277, 0.5861, 0.9028], ["O", "4a", 0.0966, 0.5228, 0.9941], ["O", "4a", 0.094, 0.4706, 0.358], ["S", "4a", 0.1083, 0.1454, 0.88]], "relaxed_in": "r²SCAN+rVV10", "starting_structure": "a measured one from the Crystallography Open Database"}, "values": {"largest_longitudinal_e_C_per_m2": 0.01, "largest_longitudinal_d_pC_per_N": 1.3, "largest_shear_d_pC_per_N": null, "size_of_hydrostatic_d_pC_per_N": 0.0, "largest_longitudinal_g_mV_m_per_N": 25.9, "largest_thickness_coupling_k2_percent": 0.0, "largest_shear_thickness_coupling_k2_percent": 0.6, "largest_clamped_film_e31f_C_per_m2": 0.14, "largest_harvesting_figure_GPa": 0.35, "e_C_per_m2": {"e14": 0.14, "e25": -0.01, "e36": -0.11}, "d_pC_per_N": null, "elastic_constants_GPa": {"C11": 35.3, "C12": 11.8, "C13": 14.9, "C22": 51.1, "C23": 15.4, "C33": 51.5, "C44": 10.4, "C55": 23.0, "C66": 17.7}}, "ground_state": {"method": "r²SCAN+rVV10", "program": "dft", "energy_above_hull_meV_per_atom": 161, "magnetic_order": "none"}, "notes_on_the_results": {"notes": ["Strain coefficients, for a free crystal, as calculated but too unsure to count: d₁₄ = 13.0, d₂₅ = −0.4 and d₃₆ = −6.0 pC/N.", "The longitudinal e is largest in size along (x, y, z) = (0.58, 0.58, 0.58), at +0.01 C/m². Of that, −0.05 comes from the electrons with the atoms held, and +0.06 from the atoms' shifts, to which the vibration at 77 cm⁻¹ (56% O, 16% C and 10% H, by kinetic energy) gives +0.08.", "A plate's most nearly longitudinal thickness vibration has a coupling k² of under 0.1%, however the plate is cut. A shear thickness vibration's k² is up to 0.6%, with the normal along (x, y, z) = (0.51, 0.76, 0.41). Its motion is along (x, y, z) = (0.72, −0.13, −0.68), with an e of 0.06 C/m² in size and a stiffness at zero field of 13.7 GPa. The static permittivity along that normal is 5.2.", "In a film that its substrate holds in the plane, the transverse coefficient e₃₁,f, which is the charge on its faces for a stretch in the plane, is up to 0.14 C/m² in size, with the film's normal along a. With that normal, e₃₁,f is −0.14 C/m² for a stretch along (x, y, z) = (0.00, 0.71, −0.71), against +0.14 for one across that. Of the −0.14, +0.05 comes from the electrons with the atoms held, and −0.19 from the atoms' shifts, to which the vibration at 77 cm⁻¹ (56% O, 16% C and 10% H, by kinetic energy) gives −0.20. The harvesting figure e₃₁,f²/ε is up to 0.35 GPa, with the normal along a, where the film's relative permittivity is 6.0.", "The strain coefficients d are too unsure to count one by one, since together they would change by more than a quarter with C₁₁, C₂₂, … C₆₆ each 1 GPa stiffer and the vibrations stiffer by their likely error. Most of that change comes from the vibrations, the lowest of which is at 45 cm⁻¹. So stiffened, the largest shear coefficient would be 9.1 pC/N. The largest longitudinal d is less sensitive, and is 1.3 pC/N in size, with the field along (x, y, z) = (0.58, 0.58, 0.58). A plate's largest voltage coefficient g is less sensitive, and is 25.9 mV m/N in size, with the field along (x, y, z) = (0.55, 0.62, 0.56). The crystal isn't polar, so an equal pressure on all sides gives no polarisation.", "Those oversensitive figures came out as follows: the largest shear coefficient 13.0 pC/N.", "The electrons' and the atoms' parts largely cancel, so e and the figures that follow from it are rough."]}, "run_times": {"this_property": ["r²SCAN+rVV10 finite-difference Γ-point phonons with their ground state (52 atoms, 24 k-points): 8.6 min on 16 vCPUs (Intel Xeon).", "r²SCAN DFPT permittivity and Born charges with their ground state (52 atoms, 24 k-points, further k-points of its own for the field's response): 34 s on 16 vCPUs (Intel Xeon).", "r²SCAN+rVV10 single point with Berry-phase polarisation, 7 runs (52 atoms, 45 k-points): 15 to 26 s each on 16 vCPUs, summing to 2.5 min.", "Together these used 3.1 vCPU-hours."]}}